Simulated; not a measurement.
{"material": "amorphous Si₇₂Ba₂₈ oxide", "family": "silicate glasses and oxynitrides", "design": {"base": "Si", "second": "Ba", "second_percent": 28, "third": null, "third_percent": 0, "fourth": null, "fourth_percent": 0, "nitrogen": 0}, "nominal_atomic_percent": {"Ba": 10.29, "O": 63.24, "Si": 26.47}, "method": "One cell of this glass, which learned potentials quenched from the melt and DFT then relaxed. One cell's values scatter about the glass's. Springs kept the hot anions from pairing. So fast a quench leaves more disorder than a real glass has, and the composition may really crystallise or unmix. VASP then calculated the cells in r²SCAN+rVV10 at one k-point, without spin. A cell counts as relaxed if no force is over 0.15 eV/Å. A learned potential proposes how the ions follow a strain or a field, and directions in which it slides are pinned. That can leave one cell's modulus a fifth too high. The moduli are Voigt's averages, an upper bound. Neighbours are counted within 1.32 times the cation's usual distance to its three nearest anions, and their means are over the cations. The mean bond length averages each kind of bond's median. The formation energy is from the elements' crystals and molecules, whose runs had their own cutoff and k-meshes, with no correction. The electrons' responses are plain r²SCAN's. The spectrum is of independent electrons on a finer mesh, with the empty bands raised by HSE06's shift. Tauc's line is fitted where α is 30,000 to 200,000 per cm, and no gap is given where it ends well below the cells' lowest transitions. The index is at 633 nm, from ε∞ in a finite field, with that spectrum's dispersion.", "check_against_measurements": {"summary": "Against measurements on dense films and bulk glasses of oxides and oxynitrides, this method's mean error, and its root-mean-square error in a change, were: density 1% low and 5% (45 cases); Young's modulus 18% low and 21% (29 cases); index 1% high and 3% (34 cases); dielectric constant κ 3% low and 37% (76 cases); Tauc gap 13% low and 23% (31 cases, and 1 with no value). Over amorphous materials of all sorts, they were 1% high and 2% for 50 bond lengths, and 1% high and 13% for 53 coordination numbers. No formation energy or thermal conductivity was compared.", "properties": {"density": {"bar": "met", "least_change_taken_as_resolved": "12%"}, "Young's modulus": {"bar": "missed, with an error in a change of 21% (23% among films), against a bar of 11% and 64% for predicting no change", "least_change_taken_as_resolved": "26%"}, "refractive index": {"bar": "missed, with an error in a change of 4.1% among films, against a bar of 3.5% and 19% for predicting no change", "least_change_taken_as_resolved": "7%"}, "dielectric constant κ": {"bar": "missed, with an error in a change of 37% (45% among films), against a bar of 15% and 90% for predicting no change", "least_change_taken_as_resolved": "57%"}, "Tauc gap": {"bar": "missed, with an error in a change of 23%, against a bar of 9% and 39% for predicting no change", "least_change_taken_as_resolved": "26%"}, "mean bond length": {"bar": "missed, with an error in a change of 2.7% among films, against a bar of 2% and 22% for predicting no change", "least_change_taken_as_resolved": "4%"}, "mean coordination number": {"bar": "missed, with an error in a change of 13% (15% among films), against a bar of 10% and 69% for predicting no change", "least_change_taken_as_resolved": "17%"}}}, "atoms_in_the_cell": {"Ba": 10, "O": 62, "Si": 26}, "density_g_per_cm3": 3.475, "youngs_modulus_gpa": 64.868, "mean_coordination": 5.056, "mean_bond_length_angstrom": 2.139, "formation_energy_ev_per_atom": -3.107, "static_dielectric_constant": 7.924, "refractive_index": 1.604, "tauc_gap_ev": 6.439, "bulk_modulus_gpa": 47.786, "shear_modulus_gpa": 25.463, "electronic_dielectric_constant": 2.536, "hse06_gap_between_levels_at_gamma_ev": 5.364, "failures": [], "structure_from_the_learned_potential": {"cubic_cell_side_angstrom": 11.49, "positions_angstrom": {"Ba": [[2.199, 5.625, 3.805], [8.13, 10.806, 4.607], [5.368, 1.281, 6.809], [2.21, 8.01, 8.337], [6.059, 3.514, 3.292], [6.637, 8.468, 8.278], [10.782, 1.886, 9.733], [4.395, 8.716, 0.854], [8.349, 9.971, 1.097], [10.24, 2.488, 5.762]], "O": [[4.342, 4.638, 10.215], [3.727, 0.655, 3.157], [8.857, 10.439, 9.295], [3.332, 3.263, 3.577], [8.295, 3.211, 10.331], [3.754, 4.107, 6.803], [1.379, 11.263, 0.909], [5.863, 10.502, 2.677], [1.339, 3.445, 6.825], [8.812, 1.451, 0.732], [10.437, 11.483, 5.479], [8.598, 4.268, 7.967], [11.171, 10.372, 10.556], [4.199, 8.963, 7.028], [6.028, 10.346, 11.017], [5.022, 7.279, 10.235], [6.304, 4.11, 6.734], [0.462, 8.056, 4.151], [1.993, 6.089, 6.463], [9.248, 5.779, 9.955], [8.796, 1.655, 3.481], [0.22, 5.233, 1.726], [7.21, 3.643, 1.227], [7.441, 6.512, 6.912], [10.212, 8.987, 5.878], [6.75, 5.263, 9.628], [1.244, 10.347, 3.281], [11.368, 6.694, 11.109], [7.401, 10.712, 7.055], [6.022, 1.173, 4.345], [2.087, 5.232, 11.418], [11.487, 4.19, 4.115], [9.497, 9.004, 3.292], [4.976, 5.798, 5.211], [3.013, 8.718, 4.546], [4.683, 10.693, 5.106], [5.641, 8.295, 4.878], [9.725, 6.764, 4.724], [1.318, 1.463, 3.059], [10.576, 2.927, 1.902], [2.563, 2.763, 10.304], [2.22, 9.324, 10.707], [8.908, 7.968, 11.426], [0.496, 1.146, 7.31], [2.173, 4.982, 8.816], [10.648, 0.284, 2.138], [10.318, 8.141, 9.257], [4.742, 6.789, 2.806], [8.974, 1.286, 7.896], [11.146, 10.206, 7.954], [9.261, 4.99, 2.864], [8.409, 4.585, 5.317], [1.163, 9.928, 5.918], [6.724, 0.536, 9.078], [4.336, 0.716, 10.021], [1.707, 0.353, 9.931], [11.367, 4.014, 10.746], [7.18, 6.348, 3.801], [2.558, 1.501, 5.436], [4.886, 6.077, 7.99], [3.007, 1.604, 7.986], [6.377, 1.54, 11.414]], "Si": [[9.661, 1.631, 2.163], [0.766, 0.106, 2.371], [1.805, 1.851, 6.849], [5.124, 11.484, 3.688], [10.303, 8.238, 4.419], [4.354, 9.143, 5.46], [0.424, 5.224, 0.09], [10.77, 4.32, 2.714], [1.301, 10.584, 10.926], [5.014, 5.118, 6.682], [2.931, 1.35, 9.606], [8.652, 5.74, 4.147], [1.491, 9.288, 4.462], [11.091, 10.33, 6.322], [10.349, 9.754, 9.268], [2.745, 1.811, 3.796], [2.26, 4.725, 7.196], [2.75, 4.377, 10.221], [8.08, 0.044, 8.258], [7.744, 4.985, 6.774], [7.632, 2.541, 0.218], [8.229, 4.633, 9.537], [5.244, 5.841, 9.616], [9.906, 7.141, 10.539], [5.875, 0.332, 10.466], [5.645, 6.862, 4.098]]}}, "structure_relaxed_by_dft": {"cubic_cell_side_angstrom": 11.394, "positions_angstrom": {"Ba": [[2.221, 5.652, 3.746], [8.099, 10.717, 4.613], [5.336, 1.287, 6.764], [1.96, 7.969, 8.118], [6.067, 3.525, 3.268], [6.514, 8.408, 8.308], [10.672, 1.808, 9.864], [4.345, 8.672, 0.841], [8.303, 9.879, 1.106], [10.107, 2.536, 5.733]], "O": [[4.288, 4.486, 10.099], [3.769, 0.677, 3.003], [8.745, 10.3, 9.237], [3.358, 3.3, 3.451], [8.223, 3.116, 10.209], [3.634, 4.03, 6.704], [1.368, 11.157, 0.877], [5.894, 10.403, 2.653], [1.235, 3.215, 6.854], [8.756, 1.438, 0.715], [10.403, 0.112, 5.221], [8.506, 4.182, 7.857], [11.025, 10.204, 10.528], [4.121, 8.919, 7.017], [6.013, 10.245, 10.878], [4.993, 7.154, 10.229], [6.193, 4.063, 6.651], [0.477, 7.986, 4.177], [1.786, 5.919, 6.381], [9.196, 5.675, 9.838], [8.662, 1.713, 3.451], [0.263, 5.234, 1.748], [7.234, 3.688, 1.201], [7.325, 6.466, 6.89], [10.241, 9.144, 5.868], [6.677, 5.16, 9.525], [1.274, 10.252, 3.241], [11.279, 6.655, 11.017], [7.264, 10.677, 7.036], [5.99, 1.192, 4.32], [2.093, 5.162, 11.34], [0.019, 4.178, 4.134], [9.429, 8.915, 3.293], [4.873, 5.781, 5.168], [3.016, 8.599, 4.516], [4.604, 10.639, 5.04], [5.62, 8.263, 4.9], [9.608, 6.808, 4.869], [1.349, 1.481, 2.977], [10.475, 2.954, 1.913], [2.464, 2.655, 10.207], [2.172, 9.144, 10.61], [8.79, 7.895, 11.242], [0.586, 0.761, 6.929], [2.074, 4.863, 8.741], [10.557, 0.305, 2.132], [10.26, 8.026, 9.102], [4.689, 6.803, 2.779], [9.061, 1.195, 7.855], [11.076, 10.192, 7.937], [9.24, 5.095, 2.867], [8.308, 4.574, 5.253], [1.276, 9.919, 5.889], [6.754, 0.673, 9.068], [4.304, 0.68, 9.919], [1.658, 0.241, 9.792], [11.269, 3.973, 10.7], [7.114, 6.35, 3.79], [2.667, 1.511, 5.299], [4.763, 5.996, 7.944], [2.945, 1.469, 7.882], [6.276, 1.537, 0.02]], "Si": [[9.57, 1.648, 2.165], [0.772, 0.107, 2.349], [1.835, 1.683, 6.674], [5.124, 0.007, 3.63], [10.242, 8.262, 4.501], [4.314, 9.097, 5.452], [0.437, 5.197, 0.116], [10.7, 4.34, 2.732], [1.26, 10.407, 10.836], [4.889, 5.062, 6.621], [2.876, 1.255, 9.506], [8.599, 5.796, 4.163], [1.509, 9.22, 4.449], [11.184, 10.611, 6.31], [10.245, 9.643, 9.176], [2.799, 1.835, 3.655], [2.119, 4.576, 7.13], [2.688, 4.271, 10.133], [8.035, 0.052, 8.22], [7.631, 4.947, 6.71], [7.564, 2.526, 0.225], [8.157, 4.546, 9.431], [5.169, 5.736, 9.556], [9.822, 7.059, 10.4], [5.845, 0.351, 10.395], [5.584, 6.855, 4.082]]}}, "run_times": ["melt and quench on the learned potential PET-MAD-S 1.6 (with VASP's single points, to correct its pressure), 6 runs (98 to 100 atoms): 3,159 to 8,072 s each on 4 vCPUs (AMD EPYC, Intel Xeon).", "r²SCAN+rVV10 relaxation in VASP, 6 runs (98 to 100 atoms): 298 to 670 s each on 16 vCPUs (AMD EPYC, Intel Xeon).", "r²SCAN response to a field in VASP, 4 runs (98 atoms): 620 to 1,410 s each on 16 vCPUs (AMD EPYC).", "r²SCAN+rVV10 force constants in VASP, 4 runs (98 atoms): 402 to 531 s each on 16 vCPUs (AMD EPYC, Intel Xeon).", "r²SCAN+rVV10 elastic constants in VASP, 6 runs (98 to 100 atoms): 745 to 1,050 s each on 16 vCPUs (AMD EPYC, Intel Xeon).", "HSE06 levels in VASP, 4 runs (98 atoms): 146 to 224 s each on 16 vCPUs (AMD EPYC, Intel Xeon).", "r²SCAN optical spectrum in VASP, 4 runs (98 atoms): 459 to 908 s each on 16 vCPUs (AMD EPYC)."]}